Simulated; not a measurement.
{"formula": "B8O", "space_group": "Pm", "property": "lattice thermal conductivity", "of": {"temperature_K": 600}, "method": {"name": "the phonons' Boltzmann equation with three-phonon, four-phonon and isotope scattering, and wave-like tunnelling between branches, on forces from r²SCAN", "program": "The DFT code, phono3py 4.13 and FourPhonon 1.3, with our own scripts for the force constants", "known_error": "In our test of r²SCAN near 300 K on 44 crystals that are bonded in three dimensions, it lay typically 13% above single crystals' measured values and 50% above polycrystals', and one in ten was off by a factor of 2."}, "notes": ["The conductivity is a mean over directions, for the perfect lattice as it is at 0 K, whether or not that survives to this temperature.", "The force constants were fitted to the forces in 142 randomly displaced supercells, with Born charges found by perturbation theory with r²SCAN.", "The strongest bonds set the cubic forces' share, which says little of a loosely held atom.", "The carriers' medians are weighted by the heat that each mode carries, and that of the free path needn't be the product of the other two. These medians follow whichever modes still carry the heat, so more scattering can raise them.", "Branches are counted from the lowest at each wavevector.", "The phonons' mesh has 245 wavevectors, and a listed mode's share of the heat is that of all its equivalent wavevectors together. The modes nearest Γ also stand for the longer waves that the mesh misses, so their shares, and those of the lowest frequencies, depend on the mesh.", "Tunnelling between branches is in the conductivity, and is left out of the shares of the heat and of the medians.", "An element's sites are numbered in the order in which the structure lists them.", "Wavevectors q are in the reciprocal axes of the conventional cell.", "The remaining notes are on the crystal's structure and ground state.", "The gap in r²SCAN is typically 20 to 30% too narrow, by our tests."], "structure": {"cell": {"a": 5.121, "b": 5.3, "c": 7.338, "beta": 92.4}, "sites": [["B", "1a", 0, 0, 0], ["B", "1a", 0.2106, 0, 0.2024], ["B", "1a", 0.4521, 0, 0.7972], ["B", "1a", 0.6708, 0, 0.9961], ["B", "1b", 0.156, 0.5, 0.5068], ["B", "1b", 0.4852, 0.5, 0.5048], ["B", "1b", 0.6804, 0.5, 0.72], ["B", "1b", 0.9502, 0.5, 0.3018], ["B", "2c", 0.1636, 0.169, 0.8324], ["B", "2c", 0.1951, 0.2651, 0.0609], ["B", "2c", 0.4758, 0.2799, 0.9285], ["B", "2c", 0.5044, 0.1698, 0.1641], ["B", "2c", 0.6579, 0.3337, 0.3352], ["B", "2c", 0.681, 0.2391, 0.5662], ["B", "2c", 0.9648, 0.2373, 0.443], ["B", "2c", 0.986, 0.3345, 0.6756], ["O", "1a", 0.0869, 0, 0.3827], ["O", "1a", 0.5645, 0, 0.6191], ["O", "1b", 0.0735, 0.5, 0.1232]], "relaxed_in": "r²SCAN", "starting_structure": "a calculated one from the Materials Project"}, "values": {"conductivity_W_per_m_K": 38, "conductivity_by_axis_W_per_m_K": {"a": 40, "b": 36, "c": 37}, "principal_conductivities_W_per_m_K": [36, 36, 42], "isotopically_pure_conductivity_W_per_m_K": 40, "conductivity_in_100_nm_grains_W_per_m_K": 19, "conductivity_by_axis_within_one_100_nm_grain_W_per_m_K": {"a": 21, "b": 19, "c": 18}, "frequency_below_which_heat_is_carried_in_100_nm_grains_cm-1": {"50%": 217, "90%": 463}, "percent_of_heat_by_the_lowest_three_branches_in_100_nm_grains": 66, "lattice_thermal_diffusivity_mm2_per_s": 8.8, "isochoric_heat_capacity_MJ_per_m3_K": 4.3, "heat_carriers": {"median_free_path_nm": 110, "median_speed_km_per_s": 7.9, "median_lifetime_ps": 11, "percent_of_heat_capacity_that_carries_half_the_heat": 0.47}, "frequency_below_which_heat_is_carried_cm-1": {"50%": 171, "90%": 374}, "percent_of_heat_by_frequency_cm-1": {"0 to 100": 13, "100 to 150": 29, "150 to 200": 22, "200 to 250": 13, "250 to 300": 8, "300 to 350": 3, "350 to 400": 3, "400 to 450": 3, "450 to 500": 2, "over 500": 4}, "percent_of_heat_by_branch": {"1": 26, "2": 31, "3": 24, "4": 3, "5": 3, "6": 1, "7 to 81": 12}, "modes_that_carry_the_most_heat": [{"branch": 3, "at": "q = (0, 0, 1/5)", "equivalent_wavevectors": 2, "frequency_cm-1": 118, "speed_km_per_s": 13, "lifetime_ps": 26, "percent_of_heat": 3.5}, {"branch": 3, "at": "q = (1/7, 0, 0)", "equivalent_wavevectors": 2, "frequency_cm-1": 126, "speed_km_per_s": 13, "lifetime_ps": 21, "percent_of_heat": 3.1}, {"branch": 3, "at": "q = (0, 1/7, 0)", "equivalent_wavevectors": 2, "frequency_cm-1": 125, "speed_km_per_s": 13, "lifetime_ps": 20, "percent_of_heat": 2.8}, {"branch": 2, "at": "q = (0, 1/7, 0)", "equivalent_wavevectors": 2, "frequency_cm-1": 81, "speed_km_per_s": 8.9, "lifetime_ps": 41, "percent_of_heat": 2.6}, {"branch": 3, "at": "q = (1/7, 1/7, 0)", "equivalent_wavevectors": 4, "frequency_cm-1": 167, "speed_km_per_s": 12, "lifetime_ps": 12, "percent_of_heat": 2.6}, {"branch": 3, "at": "q = (0, 1/7, 1/5)", "equivalent_wavevectors": 4, "frequency_cm-1": 175, "speed_km_per_s": 13, "lifetime_ps": 11, "percent_of_heat": 2.5}, {"branch": 2, "at": "q = (0, 0, 1/5)", "equivalent_wavevectors": 2, "frequency_cm-1": 84, "speed_km_per_s": 9.0, "lifetime_ps": 36, "percent_of_heat": 2.4}, {"branch": 2, "at": "q = (1/7, 0, 0)", "equivalent_wavevectors": 2, "frequency_cm-1": 86, "speed_km_per_s": 9.0, "lifetime_ps": 34, "percent_of_heat": 2.4}], "heat_capacity_weighted_anharmonic_linewidth_percent_of_frequency": 0.45, "cubic_forces_at_classical_thermal_displacements_percent_of_harmonic": 16, "four_phonon_percent_of_heat_carrying_phonons_scattering": 3, "tunnelling_percent_of_conductivity": 2}, "ground_state": {"method": "r²SCAN", "program": "dft", "energy_above_hull_meV_per_atom": 20, "magnetic_order": "none"}, "notes_on_the_results": {"notes": ["The direction of the lowest principal value lies 27° from c.", "The conductivity would be 4% higher without four-phonon scattering, and unchanged in the relaxation-time approximation.", "Our own correction for the longest sound waves, which phono3py's mesh samples poorly, gives 19% of the conductivity.", "The grains' walls are taken to scatter every phonon. The conductivity in grains includes 0.93 W/(m K) of tunnelling, which was calculated again with the walls' scattering added to the modes' widths. The values by axis within one grain include tunnelling.", "By the fitted force constants, the lowest optical mode at Γ is 276 cm⁻¹, with 51% of its kinetic energy on O (22% on O2 and 22% on O3) and 49% on B; and the lowest mode of the waves that double the cell, at q = (0, 0, 1/2), is 179 cm⁻¹, moving the atoms mostly along b, with 82% of its kinetic energy on B (11% on B14 and 11% on B15) and 18% on O. A mode can be low because its atoms are heavy, so these shares needn't show which atom is held most loosely.", "A separate calculation of its harmonic spectrum, by frozen waves, found no imaginary mode at its own wavevectors."]}, "run_times": {"this_property": ["Drawing of randomly displaced supercells: 6 s on 4 vCPUs (AMD EPYC).", "r²SCAN single point, 146 runs: from 3 s (81 atoms, 2×2×2 k-mesh) to 17 s (135 atoms, 2×2×2 k-mesh) on 16 vCPUs, summing to 21 min.", "r²SCAN DFPT permittivity and Born charges with their ground state (27 atoms, 72 k-points, further k-points of its own for the field's response): 20 s on 16 vCPUs (Intel Xeon).", "phono3py and FourPhonon, phonon Boltzmann transport with three-phonon scattering and randomly sampled four-phonon processes, after a fit of force constants to given forces (27 atoms, 245 three-phonon q-points): 27 min on 16 vCPUs (Intel Xeon).", "Together these used 13 vCPU-hours."]}}